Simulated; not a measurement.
{"formula": "Ba3CaPb2", "space_group": "Ibam", "property": "electric field gradients and quadrupole couplings", "method": {"name": "r²SCAN", "program": "dft", "known_error": "In our tests on 74 crystals, 83 quadrupole couplings of various elements lay typically 10% from the measured ones, and within 25% four times in five, though small ones can be far off."}, "notes": ["The gradients are for atoms at rest. Vzz is the tensor's principal value of largest size. A coupling is the size of eQVzz/h, for the isotope's tabulated quadrupole moment Q (Stone, IAEA, INDC(NDS)-0833, 2021). A site's number counts its element's sites in the structure's order.", "Spin–orbit coupling is left out, which can move the gradients at and beside Pb. In our tests it moved some heavy elements' by next to nothing, and Bi's in Bi₂Se₃ by over half.", "We haven't compared a gradient at Pb with measurement, so the known error doesn't cover it.", "The remaining notes are on the crystal's structure and ground state.", "Without spin–orbit coupling, the gap in r²SCAN of a compound of Pb, Bi or Po can be far wider than the real one, as it is in PbTe and Bi₂Te₃.", "With spin–orbit coupling a gap in r²SCAN is usually too narrow, so it needn't be nearer the real one than the gap without."], "values": {"sites": {"Ba1": {"Vzz_1e21_V_per_m2": 9.58, "asymmetry": 0.51, "Vzz_axis": "along c (towards a neighbouring Ba)", "isotope": "137Ba", "quadrupole_coupling_size_MHz": 54.6, "highest_NQR_line_MHz": 28.5}, "Ba2": {"Vzz_1e21_V_per_m2": 7.22, "asymmetry": 0.24, "Vzz_axis": "at 45° to its shortest bond (to Pb)", "isotope": "137Ba", "quadrupole_coupling_size_MHz": 41.2, "highest_NQR_line_MHz": 20.8}, "Ca": {"Vzz_1e21_V_per_m2": -0.45, "asymmetry": 0.47, "isotope": "43Ca", "quadrupole_coupling_size_MHz": 0.445, "highest_NQR_line_MHz": 0.093}, "Pb": {"Vzz_1e21_V_per_m2": 10.2, "asymmetry": 0.17}}}, "structure": {"cell": {"a": 8.034, "b": 17.207, "c": 7.632}, "sites": [["Ba", "4a", 0, 0, 0.25], ["Ba", "8j", 0.2113, 0.3164, 0], ["Ca", "4b", 0.5, 0, 0.25], ["Pb", "8j", 0.2268, 0.6164, 0]], "relaxed_in": "r²SCAN", "starting_structure": "a calculated one from the Alexandria database"}, "ground_state": {"method": "r²SCAN", "program": "dft", "energy_above_hull_meV_per_atom": 56, "magnetic_order": "none"}, "run_times": {"this_property": ["r²SCAN single point with electric field gradients (12 atoms, 75 k-points): 49 s on 4 vCPUs (Intel Xeon)."]}}